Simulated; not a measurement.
{"formula": "Co2PdPt8", "space_group": "C2/m", "property": "relaxed structure and formation energy", "method": {"name": "r²SCAN", "program": "our DFT code", "known_error": "On magnetic metals in our tests, it missed measured formation enthalpies by 0.08 eV per atom and volumes by 2% on average. Its competing phases and elements may have used any of our builds. Put on one zero, their energies agreed within 0.13 meV per atom in nine of ten, but about one magnetic run in fifty ended in another state."}, "notes": ["A learned potential took the relaxation's first steps, and DFT finished it. No distortion of lower symmetry was looked for, except any that an order of spins or orbitals brings, so the crystal may be unstable against one.", "The values with spin–orbit coupling rest on a further run, with no atom moved and the spins started along c. All the others leave it out. In our tests on six compounds, our DFT code and VASP differed by 0.01 eV per atom on average in the coupling's effect on the formation energy.", "The hull is built from a list of measured and predicted phases of these elements, in the same method. Most of those were relaxed by a learned potential and then loosely by DFT, which in a few left the potential's cell as it was.", "In our tests the cohesive energies of 22 transition metals missed by 0.4 eV per atom on average, and a compound carries its elements' errors in proportion.", "The states at the Fermi level are averaged over about 0.1 eV.", "A label such as Pt1 counts that element's sites, in the structure's order.", "The formation energy is relative to ferromagnetic fcc Co (lower in r²SCAN than its usual form), fcc Pd (ferromagnetic in r²SCAN, unlike the real metal; the moments lower that metal by about 10 meV per Pd atom) and fcc Pt.", "Our list of phases has no other structure of this formula, so none was compared.", "r²SCAN puts the magnetic metals Cr, Fe and Co too low in energy beside many of their compounds, so one that has been made can seem unstable, most of all where that element is among its competing phases. In our tests, the formation energies of CoSb, Co₂P, Zr₂Co, HfCo₂, FeGe, FeSi and Cr₃Si lay about 0.1 to 0.2 eV per atom above measured ones, but those of Pt's alloys with Cr or Fe (CrPt₃, FePt, FePt₃ and Fe₃Pt) lay about as far below.", "r²SCAN can give a metal moments that are too large, or that the real one lacks, and can choose the wrong order."], "values": {"formation_energy_eV_per_atom": -0.094, "energy_above_hull_meV_per_atom": 23, "cohesive_energy_eV_per_atom": 5.46, "band_gap_eV": 0.0, "states_at_fermi_level_per_eV_per_atom": 0.94, "unenhanced_sommerfeld_coefficient_mJ_per_K2_per_mol_of_atoms": 2.21, "density_g_per_cm3": 18.39, "volume_Å3_per_atom": 14.66, "magnetic_order": "ferromagnetic", "kind_of_order_is_decided_in_this_method": true, "net_moment_μB_per_formula_unit": 6.6, "formation_energy_with_spin_orbit_eV_per_atom": -0.083, "band_gap_with_spin_orbit_eV": 0.0, "states_at_fermi_level_with_spin_orbit_per_eV_per_atom": 0.97, "dimensions_of_bonding": 3, "is_polar": false, "nearest_neighbours_Å": {"Co–Pt": 2.64, "Pt–Pt": 2.68, "Pd–Pt": 2.76}, "neighbours": {"Co": "10 Pt at 2.64 to 2.77 Å and 2 Co at 2.71 Å [cuboctahedron]", "Pd": "12 Pt at 2.76 to 2.83 Å [cuboctahedron]", "Pt1": "3 Co (1 at 2.65 and 2 at 2.69 Å), 8 Pt at 2.68 to 2.94 Å and 1 Pd at 2.80 Å [cuboctahedron]", "Pt2": "8 Pt at 2.72 to 2.76 Å, 3 Co (1 at 2.73 and 2 at 2.77 Å) and 1 Pd at 2.76 Å [cuboctahedron]", "Pt3": "3 Co (1 at 2.64 and 2 at 2.66 Å), 7 Pt at 2.68 to 2.87 Å and 2 Pd at 2.83 Å [cuboctahedron]", "Pt4": "1 Co at 2.72 Å, 9 Pt at 2.73 to 2.87 Å and 2 Pd at 2.77 Å [cuboctahedron]"}, "shortest_distances_of_other_pairs_Å": {"Pd–Pd": 3.86, "Co–Pd": 3.9}, "lowest_mixture_of_other_formulas": [{"formula": "Co2PdPt9", "space_group": "P4/mmm", "share_of_atoms": 0.682, "formation_energy_eV_per_atom": -0.113, "structure_is_from": "Alexandria"}, {"formula": "Co4PdPt15", "space_group": "P4/mmm", "share_of_atoms": 0.227, "formation_energy_eV_per_atom": -0.12, "structure_is_from": "Alexandria"}, {"formula": "CoPdPt2", "space_group": "P4/mmm", "share_of_atoms": 0.091, "formation_energy_eV_per_atom": -0.133, "structure_is_by_analogy": true}], "energy_above_that_mixture_meV_per_atom": 23}, "structure": {"cell": {"a": 14.081, "b": 3.856, "c": 6.15, "beta": 105.06}, "sites": [["Co", "4i", 0.2716, 0, 0.3651], ["Pd", "2a", 0, 0, 0], ["Pt", "4i", 0.098, 0, 0.4583], ["Pt", "4i", 0.1828, 0, 0.9146], ["Pt", "4i", 0.357, 0, 0.8012], ["Pt", "4i", 0.4508, 0, 0.2755]], "relaxed_in": "r²SCAN", "before_relaxation": {"source": "a calculated one from the Alexandria database", "space_group": "C2/m", "cell": {"a": 14.117, "b": 3.883, "c": 6.204, "beta": 105.32}, "sites": [["Co", "4i", 0.2707, 0, 0.37], ["Pd", "2a", 0, 0, 0], ["Pt", "4i", 0.0982, 0, 0.4609], ["Pt", "4i", 0.1838, 0, 0.9137], ["Pt", "4i", 0.3575, 0, 0.8011], ["Pt", "4i", 0.4508, 0, 0.2734]]}}, "run_times": {"relaxation_and_ground_state": ["The learned potential PET-OMat, first guess at the structure, which DFT may not use (11 atoms): 9 s on 4 vCPUs (AMD EPYC).", "Our DFT code, r²SCAN single point, 2 runs (11 atoms): 21 s (336 k-points, light settings) and 25 s (72 k-points, spin-polarised) on 4 vCPUs (AMD EPYC).", "Our DFT code, r²SCAN single point, 21 runs (spin-polarised): from 14 s (11 atoms, 336 k-points, light settings) to 1.7 min (22 atoms, 192 k-points, light settings) on 16 vCPUs (AMD EPYC), summing to 14 min.", "Our DFT code, r²SCAN relaxation, 2 runs (spin-polarised): 36 s (11 atoms, 240 k-points, 6 steps) and 56 s (22 atoms, 120 k-points, 4 steps) on 16 vCPUs (AMD EPYC).", "Our DFT code, r²SCAN single point with band energies (11 atoms, 588 k-points, bands at 372 k-points, spin-polarised): 61 s on 16 vCPUs (AMD EPYC).", "Our DFT code, r²SCAN single point with density of states (11 atoms, 135 k-points, 1,080-point k-mesh for the density of states, spin-polarised): 26 s on 16 vCPUs (AMD EPYC).", "Our DFT code, r²SCAN+SOC single point with density of states (11 atoms, 135 k-points, 1,080-point k-mesh for the density of states): 1.9 min on 16 vCPUs (AMD EPYC).", "Together these used 5.1 vCPU-hours."]}}